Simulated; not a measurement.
{"formula": "CaMg3SiN4", "space_group": "I4_1/a", "property": "point defect", "of": {"defect": "Li on Ca's site"}, "method": {"name": "HSE06 supercell at one k-point, with the atoms held where r²SCAN left them after a search in PBEsol, and corrected for its size", "program": "VASP 6.6.1, with our DFT code for the band gap and the permittivities, and pydefect 0.10.1 for the correction", "known_error": "Only two deep acceptors' levels were checked, which were 0.06 and 0.13 eV deeper than measured; it binds localised holes less deeply than our study in r²SCAN, by up to 2 eV in the widest gaps."}, "notes": ["Charges from +1 to −1 were calculated, in a supercell of 72 atoms whose images lie 10.5 Å apart. There, at one mean-value k-point, away from Γ, VASP relaxed nine defect structures with PBEsol, and then, with r²SCAN, the best at each charge that the defect held. A relaxation stops, often at its first step in the second functional, once it is predicted to gain under 4 meV more in the first or 8 meV in the second, and that gain is counted. One that runs out of steps may have up to 50 meV left. The size correction (after Kumagai and Oba) uses a static permittivity of 12.6 to 15.0 by axis.", "Only the nearest neighbours are listed, so longer bonds may be left out.", "The remaining notes are on the crystal's structure and ground state.", "The gap in r²SCAN is typically 20 to 30% too narrow, by our tests."], "caution": "Some of these results are doubtful; see the notes after them.", "structure": {"origin_choice": 2, "cell": {"a": 11.376, "c": 13.413}, "sites": [["Ca", "16f", 0.2255, 0.0148, 0.4037], ["Mg", "16f", 0.0067, 0.3841, 0.3221], ["Mg", "16f", 0.0155, 0.0886, 0.0605], ["Mg", "16f", 0.0294, 0.094, 0.5612], ["Si", "16f", 0.0399, 0.0693, 0.8032], ["N", "16f", 0.0398, 0.3992, 0.9137], ["N", "16f", 0.0539, 0.4289, 0.699], ["N", "16f", 0.0877, 0.4226, 0.1843], ["N", "16f", 0.0992, 0.42, 0.4537]], "relaxed_in": "r²SCAN", "starting_structure": "a measured one from the Crystallography Open Database"}, "values": {"host_band_gap_eV": 3.7, "stable_charges": [0, -1], "further_charges_may_be_stable": true, "transition_levels": [{"charges": "0/-1", "above_valence_band_eV": null, "below_conduction_band_eV": null}]}, "ground_state": {"method": "r²SCAN", "program": "our DFT code", "energy_above_hull_meV_per_atom": 0, "magnetic_order": "none"}, "notes_on_the_results": {"notes": ["VASP then ran HSE06 on two of the defect's structures and on the perfect cell, with the atoms held. Those are the states that were stable in r²SCAN or might become so, and the hybrid hasn't tested any other charge. The valence-band top is the perfect cell's highest level, moved by r²SCAN's step from its k-point to the true top, and the gap of 3.7 eV is HSE06's by our DFT code.", "A carrier is widely spread in the hybrid. In so small a cell its exchange with itself and the size correction then make its level too deep, so that isn't settled. In our tests such acceptors came out 0.15 to 0.35 eV deeper than measured.", "As the Fermi level rises through the gap, the defect's charge goes from 0 to −1. (0/−1) isn't settled, and came out 0.45 eV above the valence-band top and 3.26 eV below the conduction-band bottom. No positive state was found to be stable in the gap (but no starting structure put a second hole into the first one's distortion).", "Counting from the valence-band top, the study from r²SCAN's energies, in the same gap, has (0/−1) at 0.70 eV. That study's energy at a charge of 0 isn't plain r²SCAN's, whose self-interaction tends to spread a carrier. The trapped hole's energy is taken from its orbital, as calculated in the same structure without that carrier.", "At a charge of −1, it has 4 N at 2.30 to 2.53 Å and 3 Mg at 2.79 to 2.90 Å, where Ca had 6 N at 2.53 to 2.91 Å and 3 Mg at 3.06 to 3.08 Å (of which 2 N are now 3.07 to 3.28 Å away), and lies 0.5 Å off the site. At a charge of 0, with one unpaired electron and 47% of the atoms' spin on one N, it has 3 N at 2.21 to 2.48 Å and 3 Mg at 2.73 to 3.18 Å, where Ca had 6 N at 2.53 to 2.91 Å and 3 Mg at 3.06 to 3.08 Å (of which 3 N are now 2.88 to 3.46 Å away), and lies 0.5 Å off the site.", "At a charge of 0 a carrier has a wide orbital, which in so small a cell gains up to 0.15 eV too much by exchange with itself, so it may be bound that much less. With self-interaction taken out, the study in r²SCAN traps a hole 0.70 eV from the valence-band top, at a charge of 0. Methods can differ by half an eV or more on such a carrier, even on one structure.", "HSE06 often makes so wide a gap too narrow, by a few tenths of an eV or, in the widest, by over 2 eV, so levels may lie further from one edge or both than is given, and one just inside the true gap may be missed."]}, "run_times": {"this_property": ["Our DFT code, r²SCAN single point (72 atoms, 16 k-points): 9 s on 16 vCPUs (AMD EPYC).", "Our DFT code, HSE06 single point with band energies (72 atoms, 2×2×2 k-mesh, bands at 1 k-point): 2.9 min on 32 vCPUs (AMD EPYC).", "Our DFT code, r²SCAN single point with band energies (72 atoms, 3×3×3 k-mesh, bands at 4 k-points): 15 s on 16 vCPUs (AMD EPYC).", "Our DFT code, r²SCAN DFPT Γ-point phonons, permittivity and Born charges with their ground state (72 atoms, 16 k-points, further k-points of its own for the field's response): 6.1 min on 16 vCPUs (AMD EPYC).", "pydefect, finite-size charge corrections, 19 runs: 2 to 3 s each on 4 vCPUs, summing to 41 s.", "Its runs, timed or not, include those on the perfect crystal, and the semilocal search for the defect's structures."]}}